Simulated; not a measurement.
{"formula": "Cu6CoGeS8", "space_group": "F-43m", "property": "orbital make-up of the electronic states", "method": {"name": "r²SCAN, with Löwdin's projections of the states", "program": "our DFT code", "known_error": "In our tests on 61 crystals, our DFT code and VASP agreed within 0.05 eV on a centre and 1 point on a share nine times in ten, but another choice of orbitals often changes a share by 10 to 60% of itself, and typically moves a centre by 0.1 eV, or by 0.3 for an early metal's d and 0.7 for a metal's p."}, "notes": ["Our DFT code projects the states on free atoms' orbitals, made orthogonal by Löwdin's method, and our own script averages over energy, so counts and shares are approximate.", "A shell's centre is the mean energy of the middle 80% of its filled states, over all its element's atoms, and its marks are the means around their 10% and 90% points. Its count includes its share of the bonds, so a formally empty shell has one too.", "Energies are from the Fermi level, and states are counted down to −12 eV, or −17 for Ge 4s, Ge 4p and S 3p. A shell may have gaps between its marks, so its centre is a mean and needn't be a level. Weight in a distant band can pull a mark far out, and the centre too.", "Densities of states are of both spins, and are converged to about 5%, except beside narrow peaks and in dips. Those at the Fermi level are averaged over about 0.1 eV, so beside a steep edge they take in its tail.", "The rest of the states lies in shells that aren't named, such as most elements' outer s, or in no orbital, as between the atoms. Most metals' empty p shells aren't projected on, so their neighbours' counts and shares take in part of that weight.", "The remaining notes are on the crystal's structure and ground state.", "Without a U, r²SCAN can turn an insulating sulfide or selenide with moments into a metal, as r²SCAN did GaV₄S₈ in our tests, though most such metals had no gap in HSE06 either.", "r²SCAN can give a metal moments that are too large, or that the real one lacks, and can choose the wrong order."], "values": {"filled_shells": {"Cu 3d": {"electrons_per_atom": 9.6, "centre_eV": -2.43, "lower_mark_eV": -4.3, "upper_mark_eV": -1.0}, "Co 3d": {"electrons_per_atom": 7.5, "centre_eV": -2.7, "lower_mark_eV": -5.0, "upper_mark_eV": -0.6}, "Ge 4s": {"electrons_per_atom": 1.2, "centre_eV": -10.67, "lower_mark_eV": -15.2, "upper_mark_eV": -5.8}, "Ge 4p": {"electrons_per_atom": 2.2, "centre_eV": null, "lower_mark_eV": null, "upper_mark_eV": -2.3}, "S 3p": {"electrons_per_atom": 4.8, "centre_eV": -3.9, "lower_mark_eV": -5.8, "upper_mark_eV": -0.7}}, "states_at_the_fermi_level_per_eV_per_atom": 0.59, "mean_states_per_eV_per_atom_in_ranges_from_the_fermi_level": {"−1.5 to 0 eV": 0.91, "−0.3 to 0 eV": 0.77, "0 to 0.3 eV": 0.53, "0 to 1.5 eV": 0.25}, "shares_at_the_fermi_level_percent": {"S 3p": 49, "Cu 3d": 36, "Co 3d": 10, "the rest": 4}, "states_at_the_fermi_level_per_eV_per_atom_of_its_element": {"Cu 3d": 0.56, "Co 3d": 0.98, "Ge 4s": 0.005, "Ge 4p": 0.024, "S 3p": 0.58}}, "structure": {"cell": {"a": 10.399}, "sites": [["Cu", "24f", 0.244, 0, 0], ["Co", "4c", 0.25, 0.25, 0.25], ["Ge", "4d", 0.75, 0.75, 0.75], ["S", "16e", 0.1286, 0.1286, 0.1286], ["S", "16e", 0.6251, 0.6251, 0.6251]], "relaxed_in": "r²SCAN", "starting_structure": "a calculated one, made by putting other elements into a structure from the Materials Project or the Crystallography Open Database and relaxing it with the learned potential PET-OMat"}, "ground_state": {"method": "r²SCAN", "program": "our DFT code", "energy_above_hull_meV_per_atom": 22, "magnetic_order": "ferromagnetic"}, "notes_on_the_results": {"notes": ["Part of Ge 4p lies far down, among the s bands, which pull its lower mark down to −13.9 eV, and can pull its centre too, which comes out at −7.09 eV, so neither is given as a value.", "Within 1.5 eV of the Fermi level the density of states, per eV and atom and averaged over about 0.1 eV, is highest (1.35) at the lower end of that range. Within 1.5 eV of the Fermi level it is lowest (0.12) at +1.10 eV."]}, "run_times": {"this_property": ["Our DFT code, r²SCAN single point with density of states, 2 runs (16 atoms, 11×11×11 k-mesh for the density of states, spin-polarised): 2.3 min (6×6×6 k-mesh) and 4.2 min (9×9×9 k-mesh) on 16 vCPUs (AMD EPYC)."]}}